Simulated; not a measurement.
{"formula": "Sc5Pd4Cu", "space_group": "P4/mmm", "property": "Bader charges", "method": {"name": "r²SCAN, with Bader's analysis of the density", "program": "our DFT code", "known_error": "In our tests on over 100 crystals, our DFT code's and VASP's mean charges of an element differed by 0.01 e in the median, and by about 0.3 e at most, in perchlorates, where our DFT code's match a calculation with all the electrons."}, "notes": ["A Bader charge is not an oxidation state: in a salt it's usually smaller, and in an alloy it also counts how the atoms share the space.", "Our own script averages the atoms' charges, and gives any maximum of the density on a bond between two like atoms of a non-metal or metalloid to those atoms.", "Electrons between the atoms, as in an electride, count as an atom's unless the density has a maximum there."], "values": {"mean_charges_e": {"Sc": 1.58, "Pd": -1.61, "Cu": -1.44}, "mean_basin_volumes_Å3": {"Sc": 11.0, "Pd": 24.9, "Cu": 22.2}}, "structure": {"cell": {"a": 3.296, "c": 16.287}, "sites": [["Sc", "1a", 0, 0, 0], ["Sc", "2g", 0, 0, 0.2013], ["Sc", "2g", 0, 0, 0.4027], ["Pd", "2h", 0.5, 0.5, 0.1004], ["Pd", "2h", 0.5, 0.5, 0.3011], ["Cu", "1d", 0.5, 0.5, 0.5]], "relaxed_in": "r²SCAN", "starting_structure": "a calculated one from the Alexandria database"}, "ground_state": {"method": "r²SCAN", "program": "our DFT code", "energy_above_hull_meV_per_atom": 0, "magnetic_order": "none"}, "run_times": {"this_property": ["Our DFT code, r²SCAN single point with Bader charges (10 atoms, 484 k-points): 26 s on 4 vCPUs (AMD EPYC)."]}}